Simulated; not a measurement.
{"formula": "Zn2TeO5", "space_group": "C2/c", "property": "orbital make-up of the electronic states", "method": {"name": "r²SCAN, with Löwdin's projections of the states", "program": "our DFT code", "known_error": "In our tests on 61 crystals, our DFT code and VASP agreed within 0.05 eV on a centre and 1 point on a share nine times in ten, but another choice of orbitals often changes a share by 10 to 60% of itself, and typically moves a centre by 0.1 eV, or by 0.3 for an early metal's d and 0.7 for a metal's p."}, "notes": ["Our DFT code projects the states on free atoms' orbitals, made orthogonal by Löwdin's method, and our own script averages over energy, so counts and shares are approximate.", "A shell's centre is the mean energy of the middle 80% of its filled states, over all its element's atoms, and its marks are the means around their 10% and 90% points. Its count includes its share of the bonds, so a formally empty shell has one too.", "What a shell has below the lowest energy that is counted, as in the 2s bands of N, O and F, is left out, so its count can be short.", "In our tests against measurement (in arXiv:1505.05245 and arXiv:2007.11150), r²SCAN put the d states of Zn and Cd 1.6 to 3.2 eV too high.", "Energies are from the valence-band top, and states are counted down to −12 eV, or −17 for Zn 3d and Te 5s. A shell may have gaps between its marks, so its centre is a mean and needn't be a level. Weight in a distant band can pull a mark far out, and the centre too.", "The shares of the highest filled and the lowest empty state are means over any states that are degenerate with them. Those within 0.3 eV can differ, since a flatter band nearby can outweigh that state.", "These states are calculated without spin–orbit coupling, which would split Te 5p.", "The remaining notes are on the crystal's structure and ground state.", "The gap of an oxide of Zn, Cd, In or tetravalent Sn in r²SCAN is often half the real one."], "caution": "Some of these results are doubtful; see the notes after them.", "values": {"filled_shells": {"Zn 3d": {"electrons_per_atom": 9.9, "centre_eV": -4.2, "lower_mark_eV": -5.4, "upper_mark_eV": -2.2}, "Te 5s": {"electrons_per_atom": 0.7, "centre_eV": -10.0, "lower_mark_eV": -10.6, "upper_mark_eV": -6.9}, "Te 5p": {"electrons_per_atom": 1.2, "centre_eV": -5.78, "lower_mark_eV": -7.5, "upper_mark_eV": -2.7}, "O 2p": {"electrons_per_atom": 5.2, "centre_eV": -2.88, "lower_mark_eV": -6.4, "upper_mark_eV": -0.5}}, "shares_within_0.3_eV_of_the_valence_band_top_percent": {"O 2p": 84, "Zn 3d": 15, "the rest": 1}, "shares_within_0.3_eV_of_the_conduction_band_bottom_percent": {"O 2p": 24, "Te 5s": 22, "the rest": 53}, "shares_of_the_highest_filled_state_percent": {"O 2p": 83, "Zn 3d": 16, "the rest": 1}, "shares_of_the_lowest_empty_state_percent": {"Te 5s": 22, "O 2p": 19, "the rest": 58}}, "structure": {"cell": {"a": 10.284, "b": 5.198, "c": 7.172, "beta": 111.28}, "sites": [["Zn", "8f", 0.1408, 0.4835, 0.2378], ["Te", "4a", 0, 0, 0], ["O", "4e", 0, 0.8287, 0.25], ["O", "8f", 0.0823, 0.3157, 0.4611], ["O", "8f", 0.178, 0.1466, 0.1374]], "relaxed_in": "r²SCAN", "starting_structure": "a calculated one from the Alexandria database"}, "ground_state": {"method": "r²SCAN", "program": "our DFT code", "energy_above_hull_meV_per_atom": 20, "magnetic_order": "none"}, "notes_on_the_results": {"notes": ["The rest of the states lies in shells that aren't named, such as most elements' outer s, or in no orbital, as between the atoms. At the conduction-band bottom it is so large that the named shells are a poor description. Most metals' empty p shells aren't projected on, so their neighbours' counts and shares take in part of that weight."]}, "run_times": {"this_property": ["Our DFT code, r²SCAN single point with density of states (16 atoms, 144 k-points, 1,296-point k-mesh for the density of states): 31 s on 16 vCPUs (AMD EPYC)."]}}